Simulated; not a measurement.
{"material": "amorphous Ta₅₉Sr₁₈Zr₁₈Si₅ oxide", "nominal_atomic_percent": {"O": 67.9, "Si": 1.61, "Sr": 5.78, "Ta": 18.94, "Zr": 5.78}, "how_its_cells_were_made": "The learned potential PET-MAD-S 1.6 cooled 6 melts of about 101 atoms (starting temperature 3800 to 4500 K) at 83 to 99 K/ps, with its pressure corrected to DFT's, to 45% of their starting temperature, and then to 300 K in a few ps. VASP, in r²SCAN+rVV10 without spin, then relaxed each glass's atoms and volume at 0 K. Springs kept the hot anions from pairing. So fast a quench leaves more disorder than a real glass has, and the composition may really crystallise or unmix.", "cell": "Number 5 of 6. One cell's values scatter about the glass's.", "atoms_in_the_cell": {"O": 70, "Si": 1, "Sr": 6, "Ta": 20, "Zr": 6}, "structure": {"method": "A learned potential's quench, last relaxed in r²SCAN+rVV10 by our DFT code.", "cubic_cell_side_angstrom": 11.429, "positions_angstrom": {"O": [[4.4, 10.17, 1.11], [10.83, 9.74, 4.48], [6.2, 6.59, 8.86], [6.67, 4.45, 7.23], [10.93, 3.42, 6.24], [9.3, 5.87, 6.81], [6.88, 2.74, 9.44], [3.73, 0.98, 2.58], [8.9, 8.8, 2.52], [7.5, 0.35, 7.77], [4.98, 1.77, 8.15], [5.69, 1.95, 5.7], [1.07, 2.72, 2.38], [10.03, 4.23, 11.31], [6.45, 5.95, 1.22], [1.11, 11.21, 1.99], [4.95, 4.13, 10.49], [8.59, 8.61, 5.28], [7.71, 2.79, 3.31], [2.55, 2.39, 7.3], [9.56, 11.32, 2.56], [9.04, 3.89, 8.56], [7.27, 11.2, 1.24], [8.59, 5.89, 2.42], [3.46, 8.87, 7.56], [9.9, 10.06, 7.61], [1.26, 9.91, 6.29], [2.22, 7.49, 5.48], [7.01, 6.86, 6.04], [9.21, 0.13, 5.32], [8.39, 2.47, 5.88], [5.35, 3.44, 2.18], [10.51, 1.44, 0.96], [6.36, 8.52, 0.75], [10.18, 2.45, 3.67], [8.88, 7.48, 0.16], [0.55, 0.97, 4.65], [7.88, 10.47, 10.41], [4.74, 8.53, 4.98], [2.93, 1.87, 4.94], [3.99, 6.25, 0.78], [6.41, 9.16, 7.18], [3.1, 2.33, 10.07], [8.39, 7.85, 8.51], [10.28, 10.16, 0.15], [4.05, 7.26, 9.86], [0.39, 3.67, 8.89], [2.2, 8.25, 1.37], [4.11, 4.7, 5.23], [3.91, 11.02, 6.18], [5.38, 0.71, 10.95], [6.96, 10.36, 4.32], [0.07, 6.65, 0.54], [0.64, 5.83, 7.13], [1.96, 5.04, 10.83], [8.99, 1.47, 10.5], [2.96, 9.86, 3.76], [1.96, 5.63, 2.46], [10.29, 6.16, 9.17], [10.5, 6.89, 4.25], [7.93, 5.44, 10.23], [7.59, 3.45, 0.66], [4.55, 6.58, 6.9], [0.31, 1.23, 7.19], [6.55, 5.11, 4.14], [9.17, 4.55, 4.57], [1.6, 4.17, 5.15], [5.62, 9.47, 9.65], [6.83, 7.67, 3.51], [2.99, 4.88, 8.16]], "Si": [[8.87, 2.99, 4.45]], "Sr": [[11.25, 4.8, 3.28], [11.32, 8.89, 2.01], [3.19, 3.53, 3.17], [4.5, 7.92, 2.53], [6.13, 1.0, 3.19], [11.0, 7.92, 6.4]], "Ta": [[5.03, 2.25, 9.97], [4.02, 1.41, 6.39], [9.17, 0.06, 0.51], [2.11, 6.45, 0.85], [1.17, 2.35, 5.88], [2.91, 9.28, 5.75], [5.74, 5.39, 5.92], [2.16, 3.87, 9.42], [6.11, 10.31, 11.35], [6.57, 8.77, 5.31], [6.9, 4.31, 2.31], [2.96, 10.86, 2.19], [11.38, 1.34, 2.62], [7.77, 7.55, 1.72], [8.53, 3.25, 10.46], [10.67, 4.62, 7.59], [9.99, 6.07, 10.98], [9.06, 10.2, 4.07], [8.03, 6.07, 8.36], [4.9, 8.07, 8.45]], "Zr": [[2.56, 5.65, 6.28], [8.64, 6.47, 4.53], [7.09, 2.19, 7.31], [8.08, 9.98, 8.4], [5.46, 5.97, 10.81], [10.98, 11.15, 6.24]]}}, "density": {"method": "The volume that VASP's r²SCAN+rVV10 gave after the learned potential's quench.", "known_error": "It was 4% from the measured density (root mean square) in 45 oxide glasses and dense films.", "g_per_cm3": 6.5}, "thermal_conductivity": {"method": "Calculated by the harmonic theory of Allen and Feldman, in r²SCAN+rVV10 without spin, by our plane-wave PAW DFT code. That relaxed the cell's atoms again at its volume, to 0.003 eV/Å, and found its force constants by perturbation theory, at 500 eV and Γ. They were interpolated to 4×4×4 wavevectors, with the long-ranged forces of the Born charges. A mode's diffusivity sums its couplings to the others by the heat flux, and we gave that sum's delta function a Gaussian's standard deviation of 1 meV, which is four spacings of the lower half of the modes. The modes have Bose–Einstein statistics, and the structure is frozen at every temperature. Anharmonicity, the long free paths of sound waves, any electrons' heat and a film's interfaces are left out.", "known_error": "It usually reads low, and it failed its check on films. For about 55 bulk oxide glasses at room temperature, it gave a median 0.8 of the measured value, and 0.65 to 1.1 for eight in ten. About a quarter of those were measured as diffusivities, which we multiplied by our own heat capacities. For 19 oxide and nitride films the median was 0.8 too, but that range was 0.5 to 1.6, and it predicted the changes between one laboratory's films no better than assuming none. In–Zn and In–Ga–Zn oxides read 0.45 to 0.75, and no oxide of Hf or Zr could be checked. Other temperatures are nearly unchecked, and the cold values can be much lower still, as Si₃N₄'s was at 100 K.", "at_300_k_w_per_m_k": 0.677, "along_x_y_and_z_at_300_k_w_per_m_k": [0.737, 0.661, 0.634], "by_temperature_w_per_m_k": {"100 K": 0.363, "150 K": 0.486, "200 K": 0.572, "250 K": 0.633, "300 K": 0.677, "400 K": 0.734, "500 K": 0.767, "600 K": 0.787}}, "dielectric_response": {"method": "Perturbation theory in r²SCAN+rVV10 by our DFT code, on a shifted 2×2×2 mesh, with the ions' part from the harmonic modes at Γ. One soft mode can dominate that part in a cell.", "known_error": "These weren't themselves checked against measurements. In 356 oxide cells both constants were a median 2% above those of a method in VASP, whose static constant erred by about 25% against measured oxides. That one was 1.6 to 1.8 times too high for five of nine films with much La or Zr, and only 0.4 to 0.6 of the four highest measured constants, those of Nb₂O₅, SrTa₂O₆, LaLuO₃ and a bismuth borate.", "electronic_dielectric_constant": 3.92, "static_dielectric_constant": 17.2, "mean_born_charges_e": {"O": -2.38, "Si": 4.05, "Sr": 2.64, "Ta": 5.78, "Zr": 5.13}}, "run_times": ["r²SCAN+rVV10 relaxation, perturbation theory with a field and Allen–Feldman sums in our DFT code (103 atoms): 632 s on 16 vCPUs (AMD EPYC)."]}